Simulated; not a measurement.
{"formula": "Tl2SiS3", "space_group": "P-1", "property": "point defect", "of": {"defect": "S vacancy", "site": ["S", "2i", 0.1277, 0.5076, 0.2269]}, "method": {"name": "r²SCAN+rVV10 supercell at one k-point, searched from several starting structures in PBEsol, corrected for its size, and set against HSE06's band edges", "program": "VASP 6.6.1, with our DFT code for the band edges and the permittivity, and pydefect 0.10.1 for the correction", "known_error": "Seven anion vacancies' levels were 0.6 eV from measured ones on average; formation energies were 0.5 eV off for Schottky and Frenkel pairs, nearly all in halides, and a like calculation of neutral oxygen vacancies was 0.8 eV off."}, "notes": ["The remaining notes are on the crystal's structure and ground state.", "The gap in r²SCAN+rVV10 is typically 20 to 30% too narrow, by our tests.", "With spin–orbit coupling a gap in r²SCAN+rVV10 is usually too narrow, so it needn't be nearer the real one than the gap without."], "caution": "Some of these results are doubtful; see the notes after them.", "values": {"host_band_gap_eV": 2.64, "stable_charges": [2, 1, 0, -2], "further_charges_may_be_stable": true, "transition_levels": [{"charges": "+2/+1", "above_valence_band_eV": 0.79, "below_conduction_band_eV": 1.85}, {"charges": "+1/0", "above_valence_band_eV": 0.85, "below_conduction_band_eV": 1.79}, {"charges": "0/-2", "above_valence_band_eV": 2.45, "below_conduction_band_eV": 0.19}], "formation_energy_with_fermi_level_at_valence_band_top_eV": {"+2": -0.43, "+1": 0.35, "0": 1.2, "-1": 3.83, "-2": 6.09}, "formation_energy_with_fermi_level_in_mid_gap_eV": 1.2, "growth_for_these_energies": {"favours_the_defect": "most", "chemical_potentials_from_elements_at_0_K_eV": {"S": -1.33}, "in_equilibrium_with": ["elemental Si", "solid Tl₄SiS₄ from the Materials Project"]}, "opposite_growth": {"chemical_potentials_from_elements_at_0_K_eV": {"S": 0.0}, "in_equilibrium_with": ["elemental S"], "adds_to_formation_energy_eV": 1.33}, "unpaired_electrons": {"+2": 0, "+1": 1, "0": 0, "-2": 0}, "capture_of_a_carrier": {"charge_before": 1, "captures": "electron", "zero_phonon_line_eV": 1.79, "relaxation_energy_eV": 0.89, "mean_phonon_energy_meV": 32, "huang_rhys_factor": null, "classical_barrier_to_nonradiative_capture_eV": 0.23, "emission_peak_if_radiative_eV": 0.9, "emission_width_at_300_K_eV": 0.54}}, "structure": {"cell": {"a": 6.549, "b": 6.681, "c": 8.328, "alpha": 68.2, "beta": 90.86, "gamma": 68.52}, "sites": [["Tl", "2i", 0.0592, 0.1115, 0.1713], ["Tl", "2i", 0.3112, 0.2574, 0.6098], ["Si", "2i", 0.4538, 0.4318, 0.1789], ["S", "2i", 0.1277, 0.5076, 0.2269], ["S", "2i", 0.2996, 0.7474, 0.5977], ["S", "2i", 0.479, 0.7511, 0.9962]], "relaxed_in": "r²SCAN+rVV10", "starting_structure": "a calculated one from the Materials Project"}, "ground_state": {"method": "r²SCAN+rVV10", "program": "our DFT code", "energy_above_hull_meV_per_atom": 0, "magnetic_order": "none"}, "notes_on_the_results": {"notes": ["Charges from +2 to −2 were calculated, in a supercell of 48 atoms whose images lie 10.7 Å apart. There, at one mean-value k-point, away from Γ, VASP relaxed twelve defect structures with PBEsol, and then, with r²SCAN+rVV10, the best at each charge that the defect held. A relaxation stops, often at its first step in the second functional, once it is predicted to gain under 4 meV more in the first or 8 meV in the second, and that gain is counted. One that runs out of steps may have up to 50 meV left. The size correction (after Kumagai and Oba) uses a static permittivity of 12 to 22 by axis. Of three sites it is on the one that is lowest at a charge of +2, by 0.03 and 0.78 eV in PBEsol. Its other charges were started only there, and on another site its levels may differ.", "Aligned by the mean electrostatic potential, HSE06's valence-band top lies 0.21 eV below r²SCAN+rVV10's, and its conduction-band bottom 0.18 eV above r²SCAN+rVV10's, whose gap is 2.25 eV with the supercell's settings. These values leave out spin–orbit coupling, which narrows the ground state's gap by 0.13 eV. Unless it is said below, a deep level stays put while those edges move, so its depth changes by that edge's shift.", "The level (0/−2) takes more than one electron at once (negative U), and there the charge −1 lies 0.18 eV higher.", "At a charge of +2, its nearest Si (at first 2.09 Å away) moves about 0.65 Å outwards. At a charge of +1, with one unpaired electron and 65% of the atoms' spin on one Si and one S, its nearest Si (at first 2.09 Å away) moves about 0.05 Å inwards. At a charge of 0, its nearest Si (at first 2.09 Å away) moves about 0.35 Å inwards. At a charge of −2, one Tl atom nearby moves 2.0 Å towards the site, and then has 1 Si at 3.02 Å, 2 S at 3.09 to 3.60 Å and 4 Tl at 3.19 to 3.62 Å.", "At a charge of +1 the defect can capture an electron from the conduction-band bottom, which frees 1.79 eV. The atoms then move, by 8.4 amu^½ Å in mass-weighted distance, and give 0.89 eV to phonons, so the emission peaks at 0.90 eV. Of that relaxation, 0.19 eV is the correction for the cell's size, mostly for the ions' polarisation beyond it. The motion and its forces are only those within the cell. By the forces that set off that motion, the phonons' mean energy is 32 meV, and so the Huang–Rhys factor is 27. That makes the band 0.40 eV wide at half its height in the cold, and 0.54 eV at 300 K. The two states' parabolas cross 0.23 eV up, which is the classical barrier to capture without light. Any error in HSE06's gap passes into these energies. Stiff modes rule the phonons' mean energy, and far softer ones the atoms' motion, so that Huang–Rhys factor can't be trusted. In our tests in GaN, this method's emission peaks were 0.15 to 0.9 eV too low.", "That near the conduction-band bottom, and at so high a charge, (0/−2) may not lie in the gap at all, given the error of the correction for the cell's size.", "With the Fermi level at the conduction-band bottom, Si on S's site and a distant vacancy of Si together cost 1.8 eV less, so there this vacancy may turn into such a pair.", "With the Fermi level less than 0.22 eV above the valence-band top its energy is below zero, so it would form until it had pushed the Fermi level back.", "The charge +1 is stable by only 0.03 eV, which is within this method's error, so it may not be stable at all. Only the nearest neighbours are listed, so longer bonds may be left out. In such a compound of Tl, HSE06's gap may be too wide as well as too narrow, and the levels' depths err with it. The edges' error also passes into the formation energies of charged states, and of those with a shallow or localised carrier.", "The remaining notes are on the crystal's structure and ground state.", "Learned potentials relaxed some other structures of this formula and put them higher, and DFT didn't calculate them, so one may still be lower."]}, "run_times": {"this_property": ["Our DFT code, r²SCAN single point (12 atoms, 36 k-points): 9 s on 4 vCPUs (AMD EPYC).", "Our DFT code, r²SCAN single point (12 atoms, 120 k-points): 8 s on 16 vCPUs (AMD EPYC).", "Our DFT code, r²SCAN single point with band energies, 2 runs (12 atoms, 36 k-points): 6 s (bands at 53 k-points) and 10 s (bands at 102 k-points) on 16 vCPUs (AMD EPYC).", "Our DFT code, r²SCAN single point with band energies, 2 runs (12 atoms, 36 k-points): 12 s (bands at 15 k-points) and 16 s (bands at 30 k-points) on 4 vCPUs (AMD EPYC).", "Our DFT code, HSE06 single point with band energies (12 atoms, 36 k-points, bands at 4 k-points): 2.4 min on 16 vCPUs (AMD EPYC).", "Our DFT code, r²SCAN single point with band energies (12 atoms, 60 k-points, bands at 4 k-points): 11 s on 4 vCPUs (AMD EPYC).", "Our DFT code, r²SCAN DFPT Γ-point phonons, permittivity and Born charges with their ground state (12 atoms, 48 k-points, further k-points of its own for the field's response): 44 s on 16 vCPUs (AMD EPYC).", "Our DFT code, r²SCAN DFPT Γ-point phonons with their ground state (12 atoms, 210 k-points): 83 s on 16 vCPUs (AMD EPYC).", "pydefect, finite-size charge corrections, 15 runs: 2 to 3 s each on 4 vCPUs, summing to 34 s.", "Its runs, timed or not, include those on the perfect crystal, and any on an element, but not those behind its hull of competing phases."]}}